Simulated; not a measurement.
{"formula": "TlPbHgCl5", "space_group": "C2/c", "property": "orbital make-up of the electronic states", "method": {"name": "r²SCAN+rVV10, with Löwdin's projections of the states", "program": "our DFT code", "known_error": "In our tests on 61 crystals, our DFT code and VASP agreed within 0.05 eV on a centre and 1 point on a share nine times in ten, but another choice of orbitals often changes a share by 10 to 60% of itself, and typically moves a centre by 0.1 eV, or by 0.3 for an early metal's d and 0.7 for a metal's p."}, "notes": ["Our DFT code projects the states on free atoms' orbitals, made orthogonal by Löwdin's method, and our own script averages over energy, so counts and shares are approximate.", "A shell's centre is the mean energy of the middle 80% of its filled states, over all its element's atoms, and its marks are the means around their 10% and 90% points. Its count includes its share of the bonds, so a formally empty shell has one too.", "Energies are from the valence-band top, and states are counted down to −17 eV. A shell may have gaps between its marks, so its centre is a mean and needn't be a level. Weight in a distant band can pull a mark far out, and the centre too.", "The shares of the highest filled and the lowest empty state are means over any states that are degenerate with them. Those within 0.3 eV can differ, since a flatter band nearby can outweigh that state.", "These states are calculated without spin–orbit coupling, which would split Hg 5d, Pb 6p and Tl 6p.", "The remaining notes are on the crystal's structure and ground state.", "Without spin–orbit coupling, the gap in r²SCAN+rVV10 of a halide of Tl or Pb is typically about 10% too narrow."], "caution": "Some of these results are doubtful; see the notes after them.", "structure": {"cell": {"a": 8.928, "b": 12.308, "c": 9.824, "beta": 111.42}, "sites": [["Tl", "4e", 0, 0.3529, 0.25], ["Pb", "4a", 0, 0, 0], ["Hg", "4e", 0, 0.6732, 0.25], ["Cl", "4e", 0, 0.108, 0.25], ["Cl", "8f", 0.1343, 0.2102, 0.6176], ["Cl", "8f", 0.1759, 0.4317, 0.9701]], "relaxed_in": "r²SCAN+rVV10", "starting_structure": "a calculated one from the Alexandria database"}, "values": {"filled_shells": {"Tl 6s": {"electrons_per_atom": 2.0, "centre_eV": -2.97, "lower_mark_eV": -4.4, "upper_mark_eV": -0.5}, "Tl 6p": {"electrons_per_atom": 0.7, "centre_eV": null, "lower_mark_eV": null, "upper_mark_eV": -1.4}, "Pb 6s": {"electrons_per_atom": 2.0, "centre_eV": -5.83, "lower_mark_eV": -7.8, "upper_mark_eV": -0.2}, "Pb 6p": {"electrons_per_atom": 1.2, "centre_eV": null, "lower_mark_eV": null, "upper_mark_eV": -1.7}, "Hg 5d": {"electrons_per_atom": 10.0, "centre_eV": -5.66, "lower_mark_eV": -5.9, "upper_mark_eV": -3.6}, "Cl 3p": {"electrons_per_atom": 5.5, "centre_eV": -1.85, "lower_mark_eV": -4.1, "upper_mark_eV": -0.7}}, "shares_within_0.3_eV_of_the_valence_band_top_percent": {"Cl 3p": 75, "Pb 6s": 17, "Tl 6s": 4, "Hg 5d": 1, "Tl 6p": 1, "the rest": 1}, "shares_within_0.3_eV_of_the_conduction_band_bottom_percent": {"Cl 3p": 28, "Pb 6p": 12, "Tl 6p": 6, "the rest": 54}, "shares_of_the_highest_filled_state_percent": {"Cl 3p": 75, "Pb 6s": 21, "Tl 6s": 2, "the rest": 1}, "shares_of_the_lowest_empty_state_percent": {"Cl 3p": 26, "Pb 6p": 15, "Tl 6p": 6, "Tl 6s": 1, "the rest": 52}}, "ground_state": {"method": "r²SCAN+rVV10", "program": "our DFT code", "energy_above_hull_meV_per_atom": 87, "magnetic_order": "none"}, "notes_on_the_results": {"notes": ["Part of Tl 6p lies far down, among the s bands, which pull its lower mark down to −14.4 eV, and can pull its centre too, which comes out at −4.85 eV, so neither is given as a value.", "Part of Pb 6p lies far down, among the s bands, which pull its lower mark down to −14.3 eV, and can pull its centre too, which comes out at −4.49 eV, so neither is given as a value.", "The rest of the states lies in shells that aren't named, such as most elements' outer s, or in no orbital, as between the atoms. At the conduction-band bottom it is so large that the named shells are a poor description. Most metals' empty p shells aren't projected on, so their neighbours' counts and shares take in part of that weight."]}, "run_times": {"this_property": ["Our DFT code, r²SCAN+rVV10 single point with density of states (16 atoms, 48 k-points, 384-point k-mesh for the density of states): 52 s on 16 vCPUs (Intel Xeon)."]}}